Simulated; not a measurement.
{"formula": "Cu5F8", "space_group": "C2/m", "property": "relaxed structure and formation energy", "method": {"name": "r²SCAN", "program": "dft", "known_error": "On oxides and halides in our tests, it missed measured formation enthalpies by 0.07 eV per atom and volumes by 1% on average. Its competing phases and elements may have used any of our builds. Put on one zero, their energies agreed within 0.13 meV per atom in nine of ten, but about one magnetic run in fifty ended in another state."}, "notes": ["DFT took every step of the relaxation. No distortion of lower symmetry was looked for, except any that an order of spins or orbitals brings, so the crystal may be unstable against one.", "The hull is built from a list of measured and predicted phases of these elements, in the same method. Most of those were relaxed by a learned potential and then loosely by DFT, which in a few left the potential's cell as it was.", "In our tests the cohesive energies of 22 transition metals missed by 0.4 eV per atom on average, and a compound carries its elements' errors in proportion.", "The states at the Fermi level are averaged over about 0.1 eV.", "A label such as Cu1 counts that element's sites, in the structure's order.", "The formation energy is relative to fcc Cu and F₂ molecules.", "Our list of phases has no other structure of this formula, so none was compared.", "Without a U, r²SCAN can turn an insulating oxide or halide with moments into a metal.", "r²SCAN can give a metal moments that are too large, or that the real one lacks, and can choose the wrong order."], "caution": "Some of these results are doubtful; see the notes after them.", "structure": {"cell": {"a": 9.729, "b": 6.22, "c": 7.298, "beta": 130.4}, "sites": [["Cu", "2a", 0, 0, 0], ["Cu", "4h", 0, 0.2427, 0.5], ["Cu", "4i", 0.3086, 0, 0.0084], ["F", "4i", 0.1801, 0, 0.6611], ["F", "4i", 0.3388, 0, 0.3119], ["F", "8j", 0.0569, 0.2165, 0.8691]], "relaxed_in": "r²SCAN", "before_relaxation": {"source": "a calculated one from the Alexandria database", "space_group": "C2/m", "cell": {"a": 9.741, "b": 6.315, "c": 7.357, "beta": 130.08}, "sites": [["Cu", "2a", 0, 0, 0], ["Cu", "4h", 0, 0.2433, 0.5], ["Cu", "4i", 0.3141, 0, 0.0088], ["F", "4i", 0.1811, 0, 0.661], ["F", "4i", 0.3386, 0, 0.3112], ["F", "8j", 0.0533, 0.2187, 0.8634]]}}, "values": {"formation_energy_eV_per_atom": -1.57, "energy_above_hull_meV_per_atom": 122, "cohesive_energy_eV_per_atom": 3.61, "band_gap_eV": 0.0, "states_at_fermi_level_per_eV_per_atom": 0.58, "unenhanced_sommerfeld_coefficient_mJ_per_K2_per_mol_of_atoms": 1.37, "density_g_per_cm3": 4.64, "volume_Å3_per_atom": 12.94, "magnetic_order": "ferromagnetic", "kind_of_order_is_decided_in_this_method": true, "net_moment_μB_per_formula_unit": 3.0, "dimensions_of_bonding": 3, "is_polar": false, "nearest_neighbours_Å": {"Cu–F": 1.93}, "neighbours": {"Cu1": "6 F (4 at 1.93 and 2 at 2.51 Å)", "Cu2": "6 F (2 at 2.02, 2 at 2.03 and 2 at 2.38 Å)", "Cu3": "6 F (4 at 1.97 to 2.04 and 2 at 2.37 Å) [CuF₆ octahedron, uneven bonds, angles 69 to 121°]", "F1": "3 Cu (1 at 1.97 and 2 at 2.02 Å)", "F2": "4 Cu (2 at 2.03, 1 at 2.04 and 1 at 2.51 Å)", "F3": "4 Cu (2 at 1.93 to 2.03 and 2 at 2.37 to 2.38 Å, the nearest two 134° apart)"}, "shortest_distances_of_other_pairs_Å": {"Cu–Cu": 2.96}, "lowest_mixture_of_other_formulas": [{"formula": "CuF2", "space_group": "P2_1/c", "share_of_atoms": 0.923, "formation_energy_eV_per_atom": -1.833, "structure_is_from": "the Materials Project"}, {"formula": "Cu", "share_of_atoms": 0.077}], "energy_above_that_mixture_meV_per_atom": 122, "lower_form_from_a_second_start": {"space_group": "C2/m", "cell": {"a": 9.02, "b": 6.855, "c": 7.047, "beta": 135.57}, "sites": [["Cu", "2a", 0, 0, 0], ["Cu", "4h", 0, 0.1966, 0.5], ["Cu", "4i", 0.499, 0, 0.213], ["F", "4i", 0.2685, 0, 0.7569], ["F", "4i", 0.3045, 0, 0.2596], ["F", "8j", -0.0106, 0.216, 0.7618]]}}, "notes_on_the_results": {"notes": ["Through its 6 F, Cu1 shares faces with 2 Cu, and corners with 12 Cu (Cu–F–Cu 127 to 134°). Through its 6 F, Cu2 shares edges with 6 Cu, and corners with 4 Cu (Cu–F–Cu 127 to 133°). Through its 6 F, Cu3 shares a face with 1 Cu, edges with 6 Cu, and corners with 2 Cu (Cu–F–Cu 134°).", "Started from a learned potential's guess instead, DFT relaxes the crystal into another form, with space group C2/m and 11.73 Å³ per atom, which is 29 meV per atom lower, and which the energy above the hull doesn't count. That form is ferromagnetic, with moments of up to 0.57 μB within atomic spheres.", "Neighbours in that form: Cu1 has 6 F (2 at 1.93 and 4 at 2.19 Å, the nearest two 180° apart) [CuF₆ octahedron, uneven bonds, angles 85 to 95°]. Cu2 has 6 F (2 at 1.92, 2 at 2.17 and 2 at 2.46 Å, the nearest two 172° apart) and 1 Cu at 2.69 Å [CuF₆ octahedron, uneven bonds, angles 64 to 103°]. Cu3 has 6 F (4 at 1.95 to 2.00, 1 at 2.26 and 1 at 2.75 Å) [CuF₆ octahedron, uneven bonds, angles 65 to 104°]. F1 has 4 Cu (1 at 1.95, 2 at 2.17 and 1 at 2.26 Å). F2 has 5 Cu (2 at 1.93 to 2.00 and 3 at 2.46 to 2.75 Å, the nearest two 132° apart). F3 has 3 Cu (1 at 1.92, 1 at 1.95 and 1 at 2.19 Å, the nearest two 97° apart).", "The other values and the later notes are of the crystal, and not of that form."]}, "run_times": {"relaxation_and_ground_state": ["The learned potential PET-MAD, first guess at the structure, which DFT may not use (13 atoms): 13 s on 4 vCPUs (Intel Xeon).", "r²SCAN single point, 4 runs (13 atoms): from 11 s (180 k-points, light settings) to 14 s (4×4×4 k-mesh, spin-polarised) on 4 vCPUs (AMD EPYC), summing to 50 s.", "r²SCAN single point, 56 runs (spin-polarised): from 7 s (13 atoms, 192 k-points, light settings) to 1.8 min (52 atoms, 144 k-points) on 16 vCPUs (AMD EPYC), summing to 18 min.", "r²SCAN relaxation, 6 runs (spin-polarised): from 13 s (13 atoms, 100 k-points, 4 steps) to 2.4 min (26 atoms, 288 k-points, 7 steps) on 16 vCPUs (AMD EPYC), summing to 6.6 min.", "r²SCAN single point with band energies, 2 runs (13 atoms, 576 k-points, spin-polarised): 22 s (bands at 21 k-points) and 47 s (bands at 375 k-points) on 16 vCPUs (AMD EPYC).", "Together these used 6.9 vCPU-hours."]}}